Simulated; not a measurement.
{"formula": "BaN2Br2", "space_group": "P-3m1", "property": "band gap", "method": {"name": "HSE06, without phonons or spin–orbit coupling, but for the values that name the coupling", "program": "dft"}, "notes": ["The change that spin–orbit coupling makes to the gap is from HSE06 made self-consistent with it."], "values": {"band_gap_eV": 5.45, "gap_type": "direct", "valence_top_at": "Γ", "conduction_bottom_at": "Γ", "least_direct_gap_eV": 5.45, "band_gap_with_spin_orbit_eV": 5.33, "least_direct_gap_with_spin_orbit_eV": 5.33}, "structure": {"cell": {"a": 5.08, "c": 7.316}, "sites": [["Ba", "1a", 0, 0, 0], ["N", "2c", 0, 0, 0.4253], ["Br", "2d", "1/3", "2/3", 0.1924]], "relaxed_in": "r²SCAN+rVV10", "starting_structure": "a calculated one from the Alexandria database"}, "ground_state": {"method": "r²SCAN+rVV10", "program": "dft", "energy_above_hull_meV_per_atom": 66, "band_gap_eV": 4.44, "magnetic_order": "none"}, "notes_on_the_results": {"on_the_method": {"known_error": "In our tests on ten ionic halides to which it gave 4 to 6 eV, HSE06 was 1.1 to 2.6 eV narrower than the measured band gap."}}, "run_times": {"this_property": ["HSE06 single point with band energies (5 atoms, 36 k-points, bands at 3 k-points): 9 s on 16 vCPUs (Intel Xeon).", "r²SCAN+SOC single point with band energies (5 atoms, 36 k-points, with a search for the band edges over many further k-points): 9 s on 16 vCPUs (Intel Xeon).", "HSE06+SOC single point (5 atoms, 36 k-points): 23 s on 16 vCPUs (Intel Xeon).", "r²SCAN single point, 2 runs (5 atoms): 7 s (72 k-points) and 11 s (288 k-points) on 4 vCPUs (Intel Xeon).", "r²SCAN single point with band energies, 2 runs (5 atoms, 72 k-points): 6 s (bands at 4 k-points) and 11 s (bands at 60 k-points) on 4 vCPUs (Intel Xeon).", "Together these used 13 vCPU-minutes."]}}